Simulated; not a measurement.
{"fragment": "CH3CH2CH2", "formula": "C3H7", "face": "Pt(111)", "about": "Part of a network of reactions for the thermal atomic layer deposition of Pt on itself. The slab was cut from the crystal at rev-vdW-DF2's lattice (a = 3.954 Å), and is 6.8 Å thick, with its lowest 50% of atoms held. In rev-vdW-DF2's tests of this slab with Cl, CO and an adatom, a finer k-mesh than the energies' moved an energy of adsorption by up to 0.02 eV (1.5%), a wider cell (where the site was the same) by 0.03 eV (1.7%), and more held layers by 0.04 eV (2.7%), where the percentages are of those energies' mean size.", "method": "Plane-wave PAW DFT. rev-vdW-DF2 made the structures and vibrations, from starts that learned potentials proposed, and r²SCAN+rVV10, optB88-vdW and RPBE are single points on those structures. optB88-vdW is close kin to rev-vdW-DF2, so their agreement shows little, and RPBE has no dispersion, so it binds large fragments too weakly. A star marks what is adsorbed. Each fragment is alone in its cell on a clean face, where a film that grows is crowded and rough. Energies are electronic, with no zero-point energy unless they say so. The slab is Pt76, with its lowest 38 atoms held, in a cell of 1.29 nm² by 25 Å, with a dipole correction. Its k-mesh is 2×2 shifted for structures and 3×3 shifted for energies, which are extrapolated from a Gaussian smearing of 0.2 eV. Each energy had a search for lower electronic states. rev-vdW-DF2's also tested for a magnet, and the other methods have spin only where it found one. Free molecules and solids were relaxed in rev-vdW-DF2 too, in cells and meshes of their own, and each method has one cutoff for them and the slab. Atoms count as bonded within 1.22 times the sum of their covalent radii plus 0.1 Å, and hollows of different stacking aren't told apart. Wavenumbers are with the slab held still, so by the reduced mass the stretch of a bond to one of its atoms is too low, by up to about half where that atom is much the lighter.", "search": "The learned potential PET-MAD relaxed 112 starts, which were made by docking it at random sites. It then tried 64 changes to the lowest. Another learned potential relaxed 144 more starts. DFT relaxed 4 of the proposed structures.", "known_errors": ["Against 9 binding energies of H, O and small molecules on Ru, Rh and Ir, derived from measurements, the mean absolute error was 0.33 eV (29% of the mean size) in rev-vdW-DF2, 0.49 (43%) in r²SCAN+rVV10, 0.33 (29%) in optB88-vdW and 0.29 (25%) in RPBE. In rev-vdW-DF2, all of them were too strong. RPBE's error is mostly that of NH₃ and two alkanes, which it binds too weakly or not at all. In rev-vdW-DF2, 7 differences between them of over 0.2 eV (0.61 on average) were 25% off, and 100% had the right sign. So rev-vdW-DF2 missed our pass mark (0.2 eV and 25%, with differences under 50% off and 85% right in sign). Trends between faces are barely tested. No measured case had a halogen, a precursor or a large ligand, or was on Mo or a compound.", "A random 75 early fragments were searched again, about three times as hard and from another seed. In rev-vdW-DF2 that found a state over 0.1 eV lower (3% of a mean formation energy) in 6 of them, by at most 0.8 eV. The larger ones among them had had about 50 to 65 starts on PET-MAD, where later ones have 112."], "first_starts_that_became_something_else_on_PET-MAD": {"cyclo[CH2CH2CH2]* + H*": 2}, "formation_energy_eV": {"reaction": "3 CH4(g) → CH3CH2CH2* + 2.5 H2(g)", "rev-vdW-DF2": 1.24, "r²SCAN+rVV10": 1.28, "optB88-vdW": 1.19, "RPBE": 2.36, "range": "1.17 eV, 77% of their mean size (0.09 eV without RPBE)", "signs": "agree"}, "in_rev-vdW-DF2": {"bonded": "C to 1 Pt", "bonds_to_the_slab_Å": {"C1–Pt(s)": [2.1]}, "own_bonds_Å": {"C1–C4": 1.52, "C4–C7": 1.52}, "bader_charge_e": 0.08, "bader_charges_e": {"C1": -0.05, "C4": 0.05, "C7": 0.02}, "work_function_eV": {"clean": 5.95, "with_it": 5.42}, "d_band_centre_of_the_bonded_atoms_when_clean_eV": -2.18, "largest_move_of_a_slab_atom_Å": 0.22, "wavenumbers_cm-1": "46 69 90 145 182 255 373 461 700 733 865 953 977 1046 1126 1156 1224 1305 1341 1379 1388 1394 1423 2710 2867 2889 2931 2966 2986 3018", "poses_and_their_eV_above_it_on_the_structures_mesh": [["C to 1 Pt", 0.0], ["C to 1 Pt", 0.02]], "structure_Å": "C1 0.00 0.00 2.31; H2 -0.50 0.97 2.48; H3 1.06 0.09 2.59; C4 -0.68 -1.12 3.07; H5 -1.68 -1.33 2.64; H6 -0.88 -0.71 4.09; C7 0.12 -2.40 3.21; H8 0.29 -2.88 2.22; H9 -0.41 -3.15 3.83; H10 1.11 -2.22 3.65; Pt(s) 0.01 -0.16 0.22"}, "run_times": ["a search for a fragment's poses with the learned potential PET-MAD (86 atoms): 351 s on 16 vCPUs (AMD EPYC).", "relaxations with a learned potential, and not DFT (86 atoms): 23 s on one shared H100.", "rev-vdW-DF2 relaxation of a slab, 5 runs (76 to 86 atoms): 85 to 294 s each on 16 vCPUs (AMD EPYC, Intel Xeon).", "rev-vdW-DF2 single point on a slab, with a search for lower electronic states, 3 runs (76 to 86 atoms): 26 to 635 s each on 16 vCPUs (AMD EPYC).", "r²SCAN+rVV10 single point on a slab, with a search for lower electronic states, 2 runs (76 to 86 atoms): 201 to 322 s each on 16 vCPUs (AMD EPYC).", "optB88-vdW single point on a slab, with a search for lower electronic states, 2 runs (76 to 86 atoms): 106 to 174 s each on 16 vCPUs (AMD EPYC).", "RPBE single point on a slab, with a search for lower electronic states, 2 runs (76 to 86 atoms): 78 to 88 s each on 16 vCPUs (Intel Xeon).", "rev-vdW-DF2 force constants of an adsorbate by finite differences in the DFT code, 2 runs (86 atoms): 861 to 1,213 s each on 16 vCPUs (AMD EPYC, Intel Xeon)."]}